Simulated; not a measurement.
{"formula": "Na6(SO4)2ClF", "space_group": "Fm-3m", "property": "orbital make-up of the electronic states", "method": {"name": "r²SCAN, with Löwdin's projections of the states", "program": "our DFT code", "known_error": "In our tests on 61 crystals, our DFT code and VASP agreed within 0.05 eV on a centre and 1 point on a share nine times in ten, but another choice of orbitals often changes a share by 10 to 60% of itself, and typically moves a centre by 0.1 eV, or by 0.3 for an early metal's d and 0.7 for a metal's p."}, "notes": ["Our DFT code projects the states on free atoms' orbitals, made orthogonal by Löwdin's method, and our own script averages over energy, so counts and shares are approximate.", "A shell's centre is the mean energy of the middle 80% of its filled states, over all its element's atoms, and its marks are the means around their 10% and 90% points. Its count includes its share of the bonds, so a formally empty shell has one too.", "What a shell has below the lowest energy that is counted, as in the 2s bands of N, O and F, is left out, so its count can be short.", "Energies are from the valence-band top, and states are counted down to −12 eV. A shell may have gaps between its marks, so its centre is a mean and needn't be a level. Weight in a distant band can pull a mark far out, and the centre too.", "The shares of the highest filled and the lowest empty state are means over any states that are degenerate with them. Those within 0.3 eV can differ, since a flatter band nearby can outweigh that state.", "The remaining notes are on the crystal's structure and ground state.", "The gap in r²SCAN is typically 20 to 30% too narrow, by our tests."], "caution": "Some of these results are doubtful; see the notes after them.", "values": {"filled_shells": {"S 3p": {"electrons_per_atom": 1.2, "centre_eV": -5.78, "lower_mark_eV": -6.0, "upper_mark_eV": -4.1}, "Cl 3p": {"electrons_per_atom": 5.8, "centre_eV": -1.56, "lower_mark_eV": -2.0, "upper_mark_eV": -1.5}, "O 2p": {"electrons_per_atom": 5.0, "centre_eV": -2.44, "lower_mark_eV": -6.2, "upper_mark_eV": -0.1}, "F 2p": {"electrons_per_atom": 5.8, "centre_eV": -1.78, "lower_mark_eV": -2.5, "upper_mark_eV": -1.6}}, "shares_within_0.3_eV_of_the_valence_band_top_percent": {"O 2p": 99, "the rest": 1}, "shares_within_0.3_eV_of_the_conduction_band_bottom_percent": {"O 2p": 1, "the rest": 99}, "shares_of_the_highest_filled_state_percent": {"O 2p": 99, "the rest": 1}, "shares_of_the_lowest_empty_state_percent": {"the rest": 100}}, "structure": {"cell": {"a": 10.037}, "sites": [["Na", "24e", 0.2782, 0, 0], ["S", "8c", 0.25, 0.25, 0.25], ["Cl", "4a", 0, 0, 0], ["O", "32f", 0.3353, 0.3353, 0.3353], ["F", "4b", 0.5, 0.5, 0.5]], "relaxed_in": "r²SCAN", "starting_structure": "a measured one from the Crystallography Open Database"}, "ground_state": {"method": "r²SCAN", "program": "our DFT code", "energy_above_hull_meV_per_atom": 0, "magnetic_order": "none"}, "notes_on_the_results": {"notes": ["The rest of the states lies in shells that aren't named, such as most elements' outer s, or in no orbital, as between the atoms. At the conduction-band bottom it is so large that the named shells are a poor description. Most metals' empty p shells aren't projected on, so their neighbours' counts and shares take in part of that weight."]}, "run_times": {"this_property": ["Our DFT code, r²SCAN single point with density of states (18 atoms, 5×5×5 k-mesh, 10×10×10 k-mesh for the density of states): 7 s on 16 vCPUs (AMD EPYC)."]}}